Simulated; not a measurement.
{"material": "amorphous Fe₆₇.₅P₁₅C₁₀V₇.₅", "nominal_atomic_percent": {"C": 10.0, "Fe": 67.5, "P": 15.0, "V": 7.5}, "how_its_cells_were_made": "The learned potential PET-OMat-S 1.0 cooled 4 melts of about 100 atoms (starting temperature 2200 to 2600 K) at 59 to 70 K/ps, with its pressure corrected to DFT's, to 45% of their starting temperature, and then to 300 K in a few ps. VASP, in r²SCAN at one k-point, with collinear spin from a ferromagnetic start, then relaxed each glass's atoms and volume at 0 K. So fast a quench leaves more disorder than a real glass has, and the composition may really crystallise or unmix.", "cell": "Number 3 of 4. One cell's values scatter about the glass's.", "atoms_in_the_cell": {"C": 10, "Fe": 67, "P": 15, "V": 7}, "structure": {"method": "A learned potential's quench, relaxed in r²SCAN by VASP.", "cubic_cell_side_angstrom": 10.394, "positions_angstrom": {"C": [[7.32, 7.78, 7.5], [2.43, 8.57, 1.16], [4.1, 6.49, 8.42], [1.11, 6.6, 2.86], [9.05, 1.55, 5.86], [2.01, 8.9, 6.82], [5.0, 6.94, 3.16], [8.61, 5.04, 7.34], [2.44, 2.98, 1.35], [2.2, 0.56, 4.24]], "Fe": [[0.4, 1.6, 0.99], [4.32, 6.57, 4.91], [8.19, 9.5, 7.95], [3.01, 1.26, 0.82], [3.21, 9.51, 8.31], [5.44, 7.62, 7.71], [6.97, 9.16, 1.53], [5.22, 8.78, 3.61], [7.19, 3.86, 6.57], [6.91, 6.95, 3.56], [1.56, 2.93, 7.16], [5.16, 5.04, 7.53], [9.31, 6.36, 10.21], [1.75, 10.02, 2.42], [2.62, 5.32, 8.64], [2.64, 8.97, 4.75], [3.97, 0.65, 3.19], [9.17, 7.12, 7.63], [1.65, 6.19, 4.63], [7.71, 3.66, 2.31], [4.14, 9.58, 1.22], [9.38, 9.72, 5.79], [9.63, 5.36, 5.75], [9.56, 3.24, 6.78], [5.38, 8.88, 9.74], [8.23, 9.44, 3.63], [7.39, 0.77, 5.32], [7.48, 5.94, 1.16], [8.32, 1.26, 1.98], [8.09, 2.41, 10.27], [6.11, 2.44, 3.91], [1.92, 0.36, 6.27], [7.32, 7.55, 9.49], [7.13, 6.23, 6.29], [5.57, 4.98, 2.75], [3.26, 7.57, 9.95], [1.67, 1.16, 8.96], [5.45, 5.92, 9.79], [0.33, 8.34, 3.64], [9.76, 9.72, 1.57], [4.0, 3.06, 2.68], [8.89, 7.38, 4.82], [0.49, 9.39, 7.95], [8.75, 3.03, 4.49], [1.64, 3.4, 9.97], [0.63, 7.84, 6.05], [0.91, 3.78, 4.75], [3.04, 7.25, 6.97], [1.04, 7.26, 8.76], [4.83, 0.3, 5.37], [7.0, 0.27, 9.94], [3.05, 4.59, 6.27], [1.39, 9.61, 10.29], [7.71, 4.82, 9.01], [3.78, 1.37, 7.41], [5.83, 10.36, 7.6], [6.95, 8.71, 5.8], [10.28, 4.84, 8.42], [5.41, 7.39, 1.34], [0.28, 1.35, 4.71], [5.22, 4.28, 5.11], [10.22, 1.05, 7.32], [9.48, 0.43, 9.7], [1.78, 2.07, 2.97], [7.86, 1.63, 7.76], [3.15, 2.27, 5.02], [9.65, 4.07, 0.64]], "P": [[3.21, 4.59, 4.07], [10.08, 2.62, 9.03], [6.32, 0.32, 3.23], [9.64, 8.54, 9.69], [7.46, 4.87, 4.36], [4.61, 0.69, 9.64], [4.66, 8.61, 5.92], [10.13, 3.13, 2.73], [8.76, 7.65, 2.21], [3.51, 3.33, 8.45], [1.05, 5.53, 10.31], [3.75, 5.83, 1.07], [1.2, 5.71, 6.84], [6.45, 3.92, 0.39], [5.72, 2.14, 6.35]], "V": [[5.79, 2.63, 8.72], [2.99, 7.41, 2.62], [0.69, 7.51, 1.17], [5.75, 1.7, 1.24], [1.79, 4.75, 2.1], [4.03, 3.74, 0.33], [9.65, 5.61, 3.1]]}}, "density": {"method": "The volume that VASP's r²SCAN gave after the learned potential's quench.", "known_error": "Against 31 measured amorphous metals it was 3% high on average, and its root-mean-square error in a change was 9%.", "g_per_cm3": 6.92}}